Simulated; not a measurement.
{"formula": "SmAlO3", "space_group": "Pnma", "property": "the elastic constants, and the bulk, shear and Young's moduli", "method": {"name": "small strains, starting from the crystal as relaxed in r²SCAN", "program": "VASP 6.6.1", "run_in": "r²SCAN", "as_run": ["VASP strained the relaxed crystal, in r²SCAN."], "in_general": "The cell is strained slightly along each independent direction, its atoms are relaxed, and the elastic constants are read from the stresses, in the ground state's own method and magnetic order. The moduli are Hill's means for a dense polycrystal at 0 K. They say how a perfect crystal gives at first, and nothing of when it yields or breaks. Our DFT code, VASP or ABINIT gives the forces and stresses, and our own scripts fit the constants to them. Outside our DFT code they also relax the atoms, and they correct VASP's stress for its cutoff.", "caveats": ["Our PAW files hold the 4f electrons of Sm in the core, as those of a trivalent ion, so its 4f moments and levels are left out unless a method treats that shell by name."]}, "notes": ["VASP strained the relaxed crystal, in r²SCAN."], "structure": {"cell": {"a": 5.289, "b": 7.47, "c": 5.286}, "sites": [["Sm", "4c", 0.0278, 0.25, 0.4931], ["Al", "4a", 0, 0, 0], ["O", "4c", 0.4901, 0.25, 0.5671], ["O", "8d", 0.2237, 0.5358, 0.7244]], "relaxed_in": "r²SCAN", "starting_structure": "a measured one from the Crystallography Open Database"}, "values": {"bulk_modulus_in_GPa": 201, "shear_modulus_in_GPa": 126, "Young's_modulus_in_GPa": 312}, "notes_on_the_results": {"notes": ["Elastic constants in GPa (atoms relaxed under strains of about 1%, x along a and y in the plane of a and b): C₁₁ = 322, C₁₂ = 108, C₁₃ = 114, C₂₂ = 339, C₂₃ = 154, C₃₃ = 410, C₄₄ = 152, C₅₅ = 104, C₆₆ = 150.", "A polycrystal, by Hill's mean: bulk modulus 201 GPa, shear modulus 126 GPa, Young's modulus 312 GPa, Poisson's ratio 0.24."]}, "run_times": {"this_calculation": ["The learned potential PET-OMat, finite-difference Hessian to precondition DFT's relaxation, 7 runs (20 atoms): 10 to 15 s each on 4 vCPUs (Intel Xeon), summing to 83 s.", "VASP, r²SCAN relaxation in a fixed cell for the elastic constants, 7 runs (20 atoms, 96 k-points): from 3.8 min (2 steps) to 11 min (4 steps) on 16 vCPUs, summing to 47 min.", "Together these used 13 vCPU-hours."]}}